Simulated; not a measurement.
{"formula": "Y4AuGa12", "space_group": "Im-3m", "property": "relaxed structure and formation energy", "method": {"name": "r²SCAN", "program": "dft", "known_error": "On alloys and other crystals with few anions or none in our tests, it missed measured formation enthalpies by 0.05 eV per atom and volumes by 1.5% on average. Its competing phases and elements may have used any of our builds. Put on one zero, their energies agreed within 0.13 meV per atom in nine of ten, but about one magnetic run in fifty ended in another state."}, "notes": ["A learned potential took the relaxation's first steps, and DFT finished it. No distortion of lower symmetry was looked for, except any that an order of spins or orbitals brings, so the crystal may be unstable against one.", "The values with spin–orbit coupling rest on a further run, with no atom moved. All the others leave it out.", "The hull is built from a list of measured and predicted phases of these elements, in the same method. Most of those were relaxed by a learned potential and then loosely by DFT, which in a few left the potential's cell as it was.", "In our tests the cohesive energies of 22 transition metals missed by 0.4 eV per atom on average, and a compound carries its elements' errors in proportion.", "The states at the Fermi level are averaged over about 0.1 eV.", "A label such as Ga1 counts that element's sites, in the structure's order.", "The formation energy is relative to hcp Y (ferromagnetic in r²SCAN, unlike the real metal; the moments lower that metal by about 40 meV per Y atom), fcc Au and α-Ga.", "Our list of phases has no other structure of this formula, so none was compared."], "values": {"formation_energy_eV_per_atom": -0.586, "energy_above_hull_meV_per_atom": 10, "cohesive_energy_eV_per_atom": 3.76, "band_gap_eV": 0.0, "states_at_fermi_level_per_eV_per_atom": 0.3, "unenhanced_sommerfeld_coefficient_mJ_per_K2_per_mol_of_atoms": 0.72, "density_g_per_cm3": 7.19, "volume_Å3_per_atom": 18.88, "magnetic_order": "none", "formation_energy_with_spin_orbit_eV_per_atom": -0.59, "band_gap_with_spin_orbit_eV": 0.0, "states_at_fermi_level_with_spin_orbit_per_eV_per_atom": 0.3, "dimensions_of_bonding": 3, "is_polar": false, "nearest_neighbours_Å": {"Au–Ga": 2.64, "Ga–Ga": 2.73, "Y–Ga": 3.05}, "neighbours": {"Y": "12 Ga (6 at 3.05 and 6 at 3.09 Å) [distorted cuboctahedron]", "Au": "6 Ga at 2.64 Å [octahedron]", "Ga1": "8 Ga (4 at 2.73 and 4 at 3.05 Å) and 4 Y at 3.05 Å [cuboctahedron]", "Ga2": "1 Au at 2.64 Å, 4 Ga at 2.73 Å and 4 Y at 3.09 Å"}, "shortest_distances_of_other_pairs_Å": {"Y–Au": 3.74}, "lowest_mixture_of_other_formulas": [{"formula": "Y3Ga8", "space_group": "C2/m", "share_of_atoms": 0.582, "formation_energy_eV_per_atom": -0.64, "structure_is_by_analogy": true}, {"formula": "YAuGa3", "space_group": "I4mm", "share_of_atoms": 0.294, "formation_energy_eV_per_atom": -0.614, "structure_is_by_analogy": true}, {"formula": "YGa6", "space_group": "P4/nbm", "share_of_atoms": 0.123, "formation_energy_eV_per_atom": -0.345, "structure_is_from": "the Materials Project"}], "energy_above_that_mixture_meV_per_atom": 10}, "structure": {"cell": {"a": 8.626}, "sites": [["Y", "8c", 0.25, 0.25, 0.25], ["Au", "2a", 0, 0, 0], ["Ga", "12d", 0.25, 0, 0.5], ["Ga", "12e", 0.3056, 0, 0]], "relaxed_in": "r²SCAN", "before_relaxation": {"source": "a calculated one from the Alexandria database", "space_group": "Im-3m", "cell": {"a": 8.696}, "sites": [["Y", "8c", 0.25, 0.25, 0.25], ["Au", "2a", 0, 0, 0], ["Ga", "12d", 0.25, 0, 0.5], ["Ga", "12e", 0.3043, 0, 0]]}}, "notes_on_the_results": {"notes": ["The relaxed crystal is itself among the listed phases, one from Alexandria.", "No moments survive from a start with parallel spins."]}, "run_times": {"relaxation_and_ground_state": ["The learned potential PET-MAD, first guess at the structure, which DFT may not use (17 atoms): 9 s on 4 vCPUs (AMD EPYC).", "r²SCAN single point, 4 runs (17 atoms): from 8 s (3×3×3 k-mesh, spin-polarised) to 17 s (7×7×7 k-mesh) on 4 vCPUs (AMD EPYC), summing to 49 s.", "r²SCAN relaxation (17 atoms, 5×5×5 k-mesh, 5 steps): 6 s on 16 vCPUs (AMD EPYC).", "r²SCAN single point with band energies (17 atoms, 6×6×6 k-mesh, bands at 47 k-points): 11 s on 16 vCPUs (AMD EPYC).", "r²SCAN single point with density of states (17 atoms, 4×4×4 k-mesh, 8×8×8 k-mesh for the density of states): 19 s on 4 vCPUs (AMD EPYC).", "r²SCAN+SOC single point with density of states (17 atoms, 4×4×4 k-mesh, 8×8×8 k-mesh for the density of states): 25 s on 16 vCPUs (AMD EPYC).", "Together these used 16 vCPU-minutes."]}}